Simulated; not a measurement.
{"formula": "Mg14CoNi", "space_group": "Amm2", "property": "orbital make-up of the electronic states", "method": {"name": "r²SCAN, with Löwdin's projections of the states", "program": "our DFT code", "known_error": "In our tests on 61 crystals, our DFT code and VASP agreed within 0.05 eV on a centre and 1 point on a share nine times in ten, but another choice of orbitals often changes a share by 10 to 60% of itself, and typically moves a centre by 0.1 eV, or by 0.3 for an early metal's d and 0.7 for a metal's p."}, "notes": ["Our DFT code projects the states on free atoms' orbitals, made orthogonal by Löwdin's method, and our own script averages over energy, so counts and shares are approximate.", "A shell's centre is the mean energy of the middle 80% of its filled states, over all its element's atoms, and its marks are the means around their 10% and 90% points. Its count includes its share of the bonds, so a formally empty shell has one too.", "Energies are from the Fermi level, and states are counted down to −12 eV. A shell may have gaps between its marks, so its centre is a mean and needn't be a level. Weight in a distant band can pull a mark far out, and the centre too.", "Densities of states are of both spins, and are converged to about 5%, except beside narrow peaks and in dips. Those at the Fermi level are averaged over about 0.1 eV, so beside a steep edge they take in its tail.", "The remaining notes are on the crystal's structure and ground state.", "r²SCAN puts the magnetic metals Cr, Fe and Co too low in energy beside many of their compounds, so one that has been made can seem unstable, most of all where that element is among its competing phases.", "r²SCAN can give a metal moments that are too large, or that the real one lacks, and can choose the wrong order."], "caution": "Some of these results are doubtful; see the notes after them.", "structure": {"cell": {"a": 9.55, "b": 7.019, "c": 9.593}, "sites": [["Mg", "2a", 0, 0, 0], ["Mg", "2a", 0, 0, 0.4869], ["Mg", "4c", 0.2431, 0, 0.2446], ["Mg", "4c", 0.2637, 0, 0.7355], ["Mg", "4d", 0, 0.2345, 0.7436], ["Mg", "4e", 0.5, 0.2645, 0.7358], ["Mg", "8f", 0.2868, 0.2417, 0.9885], ["Co", "2b", 0.5, 0, 0.4897], ["Ni", "2b", 0.5, 0, -0.0328]], "relaxed_in": "r²SCAN", "starting_structure": "a calculated one from the Alexandria database"}, "values": {"filled_shells": {"Co 3d": {"electrons_per_atom": 8.0, "centre_eV": -2.19, "lower_mark_eV": -3.4, "upper_mark_eV": -0.9}, "Ni 3d": {"electrons_per_atom": 9.1, "centre_eV": -1.44, "lower_mark_eV": -2.1, "upper_mark_eV": -0.9}}, "states_at_the_fermi_level_per_eV_per_atom": 0.33, "mean_states_per_eV_per_atom_in_ranges_from_the_fermi_level": {"−1.5 to 0 eV": 0.62, "−0.3 to 0 eV": 0.33, "0 to 0.3 eV": 0.36, "0 to 1.5 eV": 0.44}, "shares_at_the_fermi_level_percent": {"Co 3d": 9, "Ni 3d": 7, "the rest": 84}, "states_at_the_fermi_level_per_eV_per_atom_of_its_element": {"Co 3d": 0.45, "Ni 3d": 0.36}}, "ground_state": {"method": "r²SCAN", "program": "our DFT code", "energy_above_hull_meV_per_atom": 91, "magnetic_order": "ferromagnetic"}, "notes_on_the_results": {"notes": ["Within 1.5 eV of the Fermi level the density of states, per eV and atom and averaged over about 0.1 eV, is highest (1.16) at −1.40 eV. It stays above half of that from −1.98 to −0.88 eV, which reaches beyond those 1.5 eV. Within 1.5 eV of the Fermi level it is lowest (0.32) at −0.05 eV.", "The rest of the states lies in shells that aren't named, such as most elements' outer s, or in no orbital, as between the atoms. At the Fermi level it is so large that the named shells are a poor description. Most metals' empty p shells aren't projected on, so their neighbours' counts and shares take in part of that weight.", "The remaining notes are on the crystal's structure and ground state.", "The crystal's relaxation moved far from the starting structure.", "Learned potentials relaxed some other structures of this formula and put them higher, and DFT didn't calculate them, so one may still be lower."]}, "run_times": {"this_property": ["Our DFT code, r²SCAN single point with density of states (16 atoms, 196 k-points, 1,008-point k-mesh for the density of states, spin-polarised): 4.6 min on 16 vCPUs (Intel Xeon)."]}}